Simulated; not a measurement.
{"formula": "Sr2MnSnO6", "space_group": "P4/mmm", "property": "band gap and magnetic moments under pressure", "method": {"name": "r²SCAN+U (U = 1.7 eV on Mn), from cells of slightly less and more volume with the shape and atoms relaxed, at 0 K", "program": "dft", "known_error": "In our tests of r²SCAN on nine mostly stiff crystals without moments, the gap's dE/d ln V was on average 1.0 eV from the measured one and its dE/dP 7 meV per GPa, though a soft crystal's error per GPa can be many times that, and those tests say nothing of a magnet's slopes."}, "notes": ["The slopes leave out spin–orbit coupling, which can change them.", "The remaining notes are on the crystal's structure and ground state.", "In our tests on oxides, the gap in r²SCAN with a U missed measured ones by 0.5 eV on average, and was about as often too wide as too narrow.", "r²SCAN+U can choose the wrong magnetic order, or give one to a crystal that really has none."], "caution": "The crystal's structure or ground state is in some doubt; see the notes after the results.", "values": {"gap_slope_with_pressure_meV_per_GPa": 24.5, "gap_slope_with_log_volume_eV": -4.25, "least_direct_gap_slope_with_log_volume_eV": -4.25, "log_moment_slope_with_log_volume": 0.5, "hydrostatic_bulk_modulus_GPa": 173}, "structure": {"cell": {"a": 3.942, "c": 7.879}, "sites": [["Sr", "2g", 0, 0, 0.2349], ["Mn", "1c", 0.5, 0.5, 0], ["Sn", "1d", 0.5, 0.5, 0.5], ["O", "2e", 0, 0.5, 0.5], ["O", "2f", 0, 0.5, 0], ["O", "2h", 0.5, 0.5, 0.2367]], "relaxed_in": "r²SCAN+U (U = 1.7 eV on Mn)", "starting_structure": "a calculated one from the Alexandria database"}, "ground_state": {"method": "r²SCAN+U", "program": "dft", "energy_above_hull_meV_per_atom": 62, "band_gap_eV": 0.62, "band_gap_with_spin_orbit_eV": 0.61, "magnetic_order": "antiferromagnetic"}, "notes_on_the_results": {"notes": ["With 2% less and more volume (steps of 0.02 in ln V), and the shape and atoms relaxed, in the same magnetic order, the pressure changes by +3.62 and −3.30 GPa, which is a bulk modulus of 173 GPa. Each 1% of volume changes a by 0.33% and c by 0.34%.", "The r²SCAN+U gap changes by +87 meV when squeezed and by −83 meV when stretched, so dE/d ln V is −4.25 eV and dE/dP is 24.5 meV per GPa.", "The gap stays direct, so the least direct gap has nearly the same slope.", "The integral of the spin density's size, which is 0.33 μB per atom, changes by −0.96% when squeezed and by +1.03% when stretched, so d ln m/d ln V is 0.50.", "The remaining notes are on the crystal's structure and ground state.", "Another structure of this formula, one from the Materials Project in space group Fm-3m, lies 20 meV per atom below the crystal."]}, "run_times": {"this_property": ["r²SCAN+U relaxation in a fixed cell, 5 runs (20 atoms, 147 k-points, spin-polarised): from 11 s (2 steps) to 23 s (4 steps) on 16 vCPUs (AMD EPYC), summing to 77 s.", "r²SCAN+U single point with band energies, 3 runs (20 atoms, 147 k-points, spin-polarised): from 12 s (bands at 19 k-points) to 13 s (bands at 32 k-points) on 16 vCPUs (AMD EPYC), summing to 37 s.", "Together these used 30 vCPU-minutes."]}}